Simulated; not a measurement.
{"formula": "Ti7Mn2", "space_group": "C2/m", "property": "relaxed structure and formation energy", "method": {"name": "r²SCAN", "program": "dft", "known_error": "On alloys and other crystals with few anions or none in our tests, it missed measured formation enthalpies by 0.05 eV per atom and volumes by 1.5% on average. Its competing phases and elements may have used any of our builds. Put on one zero, their energies agreed within 0.13 meV per atom in nine of ten, but about one magnetic run in fifty ended in another state."}, "notes": ["A learned potential took the relaxation's first steps, and DFT finished it. No distortion of lower symmetry was looked for, except any that an order of spins or orbitals brings, so the crystal may be unstable against one.", "The hull is built from a list of measured and predicted phases of these elements, in the same method. Most of those were relaxed by a learned potential and then loosely by DFT, which in a few left the potential's cell as it was.", "In our tests the cohesive energies of 22 transition metals missed by 0.4 eV per atom on average, and a compound carries its elements' errors in proportion.", "The states at the Fermi level are averaged over about 0.1 eV.", "A label such as Ti1 counts that element's sites, in the structure's order.", "The formation energy is relative to ω-Ti (lower in r²SCAN than its usual form) and antiferromagnetic δ-Mn (lower in r²SCAN than its usual form).", "Our list of phases has no other structure of this formula, so none was compared."], "values": {"formation_energy_eV_per_atom": -0.048, "energy_above_hull_meV_per_atom": 7, "cohesive_energy_eV_per_atom": 4.41, "band_gap_eV": 0.0, "states_at_fermi_level_per_eV_per_atom": 0.88, "unenhanced_sommerfeld_coefficient_mJ_per_K2_per_mol_of_atoms": 2.07, "density_g_per_cm3": 5.33, "volume_Å3_per_atom": 15.4, "magnetic_order": "none", "dimensions_of_bonding": 3, "is_polar": false, "nearest_neighbours_Å": {"Ti–Mn": 2.47}, "neighbours": {"Ti1": "4 Mn at 2.68 Å and 10 Ti (2 at 2.95, 6 at 2.98 and 2 at 3.04 Å)", "Ti2": "2 Mn at 2.47 Å (76° apart) and 10 Ti at 2.79 to 3.04 Å", "Ti3": "2 Mn at 2.48 Å (76° apart) and 10 Ti at 2.75 to 3.04 Å", "Ti4": "2 Mn at 2.60 Å and 11 Ti at 2.82 to 3.37 Å", "Mn": "8 Ti at 2.47 to 2.68 Å and 2 Mn at 3.04 Å"}, "lowest_mixture_of_other_formulas": [{"formula": "Ti", "share_of_atoms": 0.556}, {"formula": "TiMn", "space_group": "Pm-3m", "share_of_atoms": 0.444, "formation_energy_eV_per_atom": -0.124, "structure_is_by_analogy": true}], "energy_above_that_mixture_meV_per_atom": 7}, "structure": {"cell": {"a": 10.068, "b": 3.037, "c": 9.584, "beta": 108.96}, "sites": [["Ti", "2a", 0, 0, 0], ["Ti", "4i", 0.0228, 0, 0.3178], ["Ti", "4i", 0.3095, 0, 0.1242], ["Ti", "4i", 0.3238, 0, 0.4253], ["Mn", "4i", 0.3364, 0, 0.7816]], "relaxed_in": "r²SCAN", "before_relaxation": {"source": "a guess, made by putting other elements into another crystal's structure, and relaxing or resizing it with learned potentials", "space_group": "C2/m", "cell": {"a": 10.038, "b": 3.055, "c": 9.589, "beta": 108.71}, "sites": [["Ti", "2a", 0, 0, 0], ["Ti", "4i", 0.0196, 0, 0.3188], ["Ti", "4i", 0.3109, 0, 0.1236], ["Ti", "4i", 0.3208, 0, 0.4236], ["Mn", "4i", 0.3352, 0, 0.7786]]}}, "notes_on_the_results": {"notes": ["The relaxed crystal is itself among the listed phases, one built by analogy with a form of HfTi₆Mn₂.", "No lower state came from starting with parallel or opposed spins."]}, "run_times": {"relaxation_and_ground_state": ["The learned potential PET-OMat, first guess at the structure, which DFT may not use (9 atoms): 9 s on 4 vCPUs (AMD EPYC).", "r²SCAN single point, 4 runs (9 atoms): from 14 s (240 k-points, light settings) to 23 s (80 k-points, spin-polarised) on 4 vCPUs (AMD EPYC), summing to 69 s.", "r²SCAN single point, 27 runs: from 9 s (9 atoms, 240 k-points, spin-polarised, light settings) to 87 s (18 atoms, 144 k-points, spin-polarised, light settings) on 16 vCPUs (AMD EPYC), summing to 10 min.", "r²SCAN relaxation, 5 runs: from 15 s (9 atoms, 288 k-points, 6 steps) to 44 s (18 atoms, 144 k-points, spin-polarised, 7 steps) on 16 vCPUs (AMD EPYC), summing to 2.7 min.", "r²SCAN single point, 2 runs (9 atoms, 225 k-points, spin-polarised, light settings): 28 to 99 s each on 16 vCPUs (AMD EPYC).", "r²SCAN single point with band energies (9 atoms, 320 k-points, bands at 482 k-points): 18 s on 16 vCPUs (AMD EPYC).", "Together these used 4.1 vCPU-hours."]}}